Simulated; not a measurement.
{"formula": "CaAu2Zn2", "space_group": "I4/mmm", "property": "Bader charges", "method": {"name": "r²SCAN, with Bader's analysis of the density", "program": "our DFT code", "known_error": "In our tests on over 100 crystals, our DFT code's and VASP's mean charges of an element differed by 0.01 e in the median, and by about 0.3 e at most, in perchlorates, where our DFT code's match a calculation with all the electrons."}, "notes": ["A Bader charge is not an oxidation state: in a salt it's usually smaller, and in an alloy it also counts how the atoms share the space.", "Our own script averages the atoms' charges, and gives any maximum of the density on a bond between two like atoms of a non-metal or metalloid to those atoms.", "Electrons between the atoms, as in an electride, count as an atom's unless the density has a maximum there.", "The values leave out spin–orbit coupling."], "caution": "The crystal's structure or ground state is in some doubt; see the notes after the results.", "structure": {"cell": {"a": 4.695, "c": 9.121}, "sites": [["Ca", "2a", 0, 0, 0], ["Au", "4d", 0, 0.5, 0.25], ["Zn", "4e", 0, 0, 0.3668]], "relaxed_in": "r²SCAN", "starting_structure": "a calculated one from the Alexandria database"}, "values": {"mean_charges_e": {"Ca": 1.49, "Au": -0.93, "Zn": 0.18}, "mean_basin_volumes_Å3": {"Ca": 14.4, "Au": 26.8, "Zn": 16.2}}, "ground_state": {"method": "r²SCAN", "program": "our DFT code", "energy_above_hull_meV_per_atom": 62, "magnetic_order": "none"}, "notes_on_the_results": {"notes": ["The remaining notes are on the crystal's structure and ground state.", "The crystal lies 62 meV per atom above another structure of this formula, one from OQMD in space group I4/mmm too but with its atoms arranged differently."]}, "run_times": {"this_property": ["Our DFT code, r²SCAN single point with Bader charges (5 atoms, 864 k-points): 17 s on 4 vCPUs (Intel Xeon)."]}}